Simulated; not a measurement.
{"formula": "IrGa3", "space_group": "P4_2/mnm", "property": "Seebeck coefficient against doping and temperature", "of": {"carriers": "electrons"}, "method": {"name": "Boltzmann equation at a constant relaxation time, on r²SCAN's bands with spin–orbit coupling", "program": "The DFT code and BoltzTraP2 26.3.1", "known_error": "In our tests on six undoped semimetals at 300 K, it had the wrong sign in four, and missed the measured coefficients by 9 to 177 μV/K. In later tests with the DFT code on ScAs and WSi₂, whose bands overlap by over 1 eV, it had the right signs, and missed their small coefficients by up to 7 μV/K. In our tests on 18 doped crystals with gaps under 1 eV in r²SCAN, it missed 76 measured coefficients by 24 μV/K in the median, and nine in ten by under 100."}, "notes": ["BoltzTraP2 interpolated the bands from 225 k-points that symmetry leaves distinct, and misses further points near the edges by about 1 meV.", "Each mass is that of one parabolic band with as many electrons and the same conductivity or Seebeck coefficient. Those are of the electrons alone, and count the undoped crystal's own among them.", "The values without an axis are for grains of all orientations side by side.", "While one sign of carrier conducts, the coefficient depends on how the relaxation time changes with energy, and not on its length. The second set of values has scattering in proportion to the density of states, which in doped crystals missed measurements by more, nearly always falling short, and sometimes had the wrong sign.", "Doping only moves the Fermi level in the static crystal's bands, which is crude at 10²¹ per cm³. Phonon drag and polarons are left out, and whether the crystal can be so doped or so heated isn't calculated.", "The remaining notes are on the crystal's structure and ground state.", "In an intermetallic compound, boride, carbide or silicide of a transition metal, the gap in r²SCAN can be too wide as well as too narrow.", "With spin–orbit coupling a gap in r²SCAN is usually too narrow, so it needn't be nearer the real one than the gap without."], "caution": "Some of these results are doubtful; see the notes after them.", "values": {"net_doping_per_cm3": [1e+18, 1e+19, 1e+20, 1e+21], "seebeck_coefficient_microvolt_per_K": {"300 K": [20, -31, -65, -48], "600 K": [8, -6, -101, -88], "900 K": [-39, -44, -93, -121]}, "seebeck_coefficient_with_scattering_by_density_of_states_microvolt_per_K": {"300 K": [-75, -65, -7, -28], "600 K": [-58, -56, -33, -37], "900 K": [-57, -56, -50, -39]}, "seebeck_coefficient_by_axis_microvolt_per_K": {"a": {"300 K": [-81, -93, -61, -48], "600 K": [-89, -96, -125, -89], "900 K": [-128, -131, -152, -122]}, "c": {"300 K": [133, 55, -71, -46], "600 K": [99, 82, -68, -87], "900 K": [43, 37, -29, -119]}}, "conductivity_over_relaxation_time_1e18_per_ohm_m_s": {"300 K": [1.3, 1.4, 4.7, 39], "600 K": [4.0, 4.0, 5.4, 39], "900 K": [8.2, 8.2, 9.2, 37]}, "conductivity_over_relaxation_time_by_axis_1e18_per_ohm_m_s": {"a": {"300 K": [1.0, 1.2, 4.3, 35], "600 K": [2.9, 3.0, 4.7, 34], "900 K": [5.8, 6.0, 7.2, 33]}, "c": {"300 K": [1.8, 1.8, 5.5, 47], "600 K": [6.2, 6.1, 6.9, 47], "900 K": [13, 13, 13, 45]}}, "undoped_seebeck_coefficient_microvolt_per_K": {"300 K": 27, "600 K": 10, "900 K": -38}, "undoped_seebeck_coefficient_with_scattering_by_density_of_states_microvolt_per_K": {"300 K": -76, "600 K": -58, "900 K": -57}, "undoped_seebeck_coefficient_by_axis_microvolt_per_K": {"a": {"300 K": -79, "600 K": -89, "900 K": -128}, "c": {"300 K": 140, "600 K": 100, "900 K": 44}}, "undoped_conductivity_over_relaxation_time_1e18_per_ohm_m_s": {"300 K": 1.3, "600 K": 4.0, "900 K": 8.2}, "undoped_conductivity_over_relaxation_time_by_axis_1e18_per_ohm_m_s": {"a": {"300 K": 1.0, "600 K": 2.9, "900 K": 5.8}, "c": {"300 K": 1.9, "600 K": 6.2, "900 K": 13}}, "undoped_carriers_of_each_sign_per_cm3": {"300 K": 1.3e+19, "600 K": 5.4e+19, "900 K": 1.3e+20}, "fermi_level_above_the_conduction_band_bottom_eV": {"300 K": [0.05, 0.06, 0.18, 0.43], "600 K": [0.09, 0.1, 0.16, 0.42], "900 K": [0.13, 0.13, 0.16, 0.4]}, "conductivity_mass_in_electron_masses": {"300 K": [0.42, 0.43, 0.6, 0.72], "600 K": [0.58, 0.59, 0.65, 0.73], "900 K": [0.68, 0.69, 0.7, 0.77]}, "seebeck_mass_in_electron_masses": {"300 K": [0.35, 0.36, 0.48, 1.6], "600 K": [0.55, 0.56, 0.7, 1.6], "900 K": [0.94, 0.95, 1.0, 1.5]}, "highest_power_factor_over_relaxation_time_1e10_W_per_m_K2_s": {"300 K": 9.2, "600 K": 30, "900 K": 54}, "doping_at_that_power_factor_per_cm3": {"300 K": 8e+20, "600 K": 1e+21, "900 K": 1e+21}, "seebeck_coefficient_at_that_power_factor_microvolt_per_K": {"300 K": -55, "600 K": -88, "900 K": -121}, "with_a_coefficient_of_at_least_100_microvolt_per_K": {"highest_power_factor_over_relaxation_time_1e10_W_per_m_K2_s": {"600 K": 29}, "doping_at_that_power_factor_per_cm3": {"600 K": 7e+20}, "seebeck_coefficient_at_that_power_factor_microvolt_per_K": {"600 K": -101}}, "gap_of_these_bands_eV": 0.01}, "structure": {"cell": {"a": 6.519, "c": 6.61}, "sites": [["Ir", "4f", 0.1603, 0.1603, 0], ["Ga", "4c", 0, 0.5, 0], ["Ga", "8j", 0.3623, 0.3623, 0.2414]], "relaxed_in": "r²SCAN", "starting_structure": "a calculated one from the Materials Project"}, "ground_state": {"method": "r²SCAN", "program": "dft", "energy_above_hull_meV_per_atom": 31, "magnetic_order": "none"}, "notes_on_the_results": {"notes": ["The undoped crystal's own electrons and holes change the coefficient by 10 μV/K or more up to 10¹⁹ per cm³ at 300 K, up to 10²⁰ at 600 K and up to 10²⁰ at 900 K, and the second set's often at heavier doping and lower temperature too. Those values, of which some even have their sign reversed, hang on the gap, and on giving electrons and holes the same relaxation time. HSE06 gives these bands no gap.", "The bands have a gap of 0.01 eV, against a gap of 0.19 eV without spin–orbit coupling. A narrow gap or an overlap can change much with the method, and these results with it.", "Within 0.3 eV of their bottom, the conduction bands have minima at Γ (one valley) and at Γ (one valley, 0.29 eV higher).", "The undoped values hang on the gap, and the coefficient above all on the assumption that electrons and holes have the same relaxation time. At 300 and 600 K the two sets disagree even in its sign, so the bands alone don't settle it.", "The highest power factor is sought among the dopings of 10¹⁷ to 10²¹ per cm³ that give the coefficient the carriers' own sign, and leave the Fermi level within 0.5 eV of the gap. At 600 and 900 K it is still rising at one of those limits. At 300 and 600 K its coefficient is under 100 μV/K in size, so the carriers' own conduction of heat would leave a poor thermoelectric.", "The remaining notes are on the crystal's structure and ground state.", "Another structure of this formula, one built by analogy with a form of IrIn₃, in space group Pnma, lies 23 meV per atom below the crystal.", "Spin–orbit coupling takes the ground state's density of states at the Fermi level from 0.00 to 0.03 per eV per atom."]}, "run_times": {"this_property": ["r²SCAN+SOC single point with band energies, 3 runs (16 atoms, 5×5×5 k-mesh): from 25 s (bands at 24 k-points) to 69 s (bands at 99 k-points) on 16 vCPUs (AMD EPYC), summing to 2.6 min.", "BoltzTraP2, band interpolation and Boltzmann transport (16 atoms, 11 bands, 225 irreducible k-points): 3 s on 4 vCPUs (Intel Xeon).", "BoltzTraP2, band interpolation and search for valleys (16 atoms, 11 bands, 225 irreducible k-points): 2 s on 4 vCPUs (Intel Xeon).", "Together these used 42 vCPU-minutes."]}}